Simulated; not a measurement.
{"formula": "SrGeS2", "space_group": "Pm", "property": "relaxed structure and formation energy", "method": {"name": "r²SCAN", "program": "dft", "known_error": "On compounds other than oxides and halides in our tests, it missed measured formation enthalpies by 0.06 eV per atom and volumes by 1.6% on average. Its competing phases and elements may have used any of our builds. Put on one zero, their energies agreed within 0.13 meV per atom in nine of ten, but about one magnetic run in fifty ended in another state."}, "notes": ["A learned potential took the relaxation's first steps, and DFT finished it. No distortion of lower symmetry was looked for, except any that an order of spins or orbitals brings, so the crystal may be unstable against one.", "The hull is built from a list of measured and predicted phases of these elements, in the same method. Most of those were relaxed by a learned potential and then loosely by DFT, which in a few left the potential's cell as it was.", "A label such as S1 counts that element's sites, in the structure's order.", "Our list of phases has no other structure of this formula, so none was compared."], "structure": {"cell": {"a": 4.174, "b": 4.06, "c": 5.79, "beta": 106.62}, "sites": [["Sr", "1a", 0, 0, 0], ["Ge", "1b", 0.369, 0.5, 0.4667], ["S", "1a", 0.7091, 0, 0.4406], ["S", "1b", 0.4555, 0.5, 0.873]], "relaxed_in": "r²SCAN", "before_relaxation": {"source": "a calculated one from the Alexandria database", "space_group": "Pm", "cell": {"a": 4.17, "b": 4.101, "c": 5.812, "beta": 105.79}, "sites": [["Sr", "1a", 0, 0, 0], ["Ge", "1b", 0.3724, 0.5, 0.4727], ["S", "1a", 0.7178, 0, 0.4447], ["S", "1b", 0.4609, 0.5, 0.8825]]}}, "values": {"formation_energy_eV_per_atom": -1.364, "energy_above_hull_meV_per_atom": 68, "cohesive_energy_eV_per_atom": 4.26, "band_gap_eV": 1.09, "gap_is_direct": true, "least_direct_gap_eV": 1.09, "density_g_per_cm3": 3.96, "volume_Å3_per_atom": 23.5, "magnetic_order": "none", "dimensions_of_bonding": 3, "is_polar": true, "nearest_neighbours_Å": {"Ge–S": 2.28, "Sr–S": 2.98}, "neighbours": {"Sr": "7 S at 2.98 to 3.31 Å", "Ge": "3 S (1 at 2.28 and 2 at 2.51 Å) [GeS₃ trigonal pyramid]", "S1": "2 Ge at 2.51 Å (108° apart) and 3 Sr (2 at 3.12 and 1 at 3.31 Å)", "S2": "1 Ge at 2.28 Å and 4 Sr (2 at 2.98 and 2 at 3.01 Å)"}, "shortest_distances_of_other_pairs_Å": {"Sr–Ge": 3.38}, "lowest_mixture_of_other_formulas": [{"formula": "Sr2GeS4", "space_group": "Ama2", "share_of_atoms": 0.875, "formation_energy_eV_per_atom": -1.637, "structure_is_by_analogy": true}, {"formula": "Ge", "share_of_atoms": 0.125}], "energy_above_that_mixture_meV_per_atom": 68}, "notes_on_the_results": {"notes": ["Through its 7 S, Sr shares faces with 2 Sr, edges with 2 Sr and 2 Ge, and corners with 8 Sr and 6 Ge. Through its 3 S, Ge shares edges with 2 Sr, and corners with 6 Sr and 2 Ge (Ge–S–Ge 108°).", "The formation energy is relative to fcc Sr (ferromagnetic in r²SCAN, unlike the real metal; the moments lower that metal by about 8 meV per Sr atom), diamond Ge and orthorhombic S₈.", "No moments survive from a start with parallel spins.", "The band gap is direct, at the zone-boundary point k = (0.5, 0, −0.5). The conduction bands are as low at a point near k = (0.49, 0, −0.41), to within 0.01 eV. Here k is in the reciprocal axes of the conventional cell.", "At its size, the gap in r²SCAN is typically 20 to 40% too narrow, by our tests, and can be under half the real one."]}, "run_times": {"relaxation_and_ground_state": ["The learned potential PET-MAD, first guess at the structure, which DFT may not use (4 atoms): 12 s on 4 vCPUs (AMD EPYC).", "r²SCAN single point, 2 runs (4 atoms): 9 s (420 k-points) and 10 s (90 k-points, spin-polarised) on 4 vCPUs (AMD EPYC).", "r²SCAN relaxation (4 atoms, 90 k-points, 5 steps): 10 s on 4 vCPUs (AMD EPYC).", "r²SCAN single point with band energies, 4 runs (4 atoms, 96 k-points): from 6 s (bands at 26 k-points) to 12 s (bands at 199 k-points) on 4 vCPUs (AMD EPYC), summing to 32 s.", "Together these used 4.9 vCPU-minutes."]}}